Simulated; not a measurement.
{"formula": "Pd4Au3", "space_group": "C2/m", "property": "relaxed structure and formation energy", "method": {"name": "r²SCAN", "program": "our DFT code", "known_error": "On alloys and other crystals with few anions or none in our tests, it missed measured formation enthalpies by 0.05 eV per atom and volumes by 1.5% on average. Its competing phases and elements may have used any of our builds. Put on one zero, their energies agreed within 0.13 meV per atom in nine of ten, but about one magnetic run in fifty ended in another state."}, "notes": ["A learned potential took the relaxation's first steps, and DFT finished it. No distortion of lower symmetry was looked for, except any that an order of spins or orbitals brings, so the crystal may be unstable against one.", "The values with spin–orbit coupling rest on a further run, with no atom moved. All the others leave it out. In our tests on six compounds, our DFT code and VASP differed by 0.01 eV per atom on average in the coupling's effect on the formation energy.", "The hull is built from a list of measured and predicted phases of these elements, in the same method. Most of those were relaxed by a learned potential and then loosely by DFT, which in a few left the potential's cell as it was.", "In our tests the cohesive energies of 22 transition metals missed by 0.4 eV per atom on average, and a compound carries its elements' errors in proportion.", "The states at the Fermi level are averaged over about 0.1 eV.", "A label such as Pd1 counts that element's sites, in the structure's order.", "The formation energy is relative to fcc Pd (ferromagnetic in r²SCAN, unlike the real metal; the moments lower that metal by about 10 meV per Pd atom) and fcc Au."], "structure": {"cell": {"a": 14.049, "b": 2.757, "c": 6.745, "beta": 118.6}, "sites": [["Pd", "4i", 0.1445, 0, 0.828], ["Pd", "4i", 0.4369, 0, 0.5964], ["Au", "2a", 0, 0, 0], ["Au", "4i", 0.2173, 0, 0.2902]], "relaxed_in": "r²SCAN", "before_relaxation": {"source": "a calculated one from the Alexandria database", "space_group": "C2/m", "cell": {"a": 14.175, "b": 2.789, "c": 6.808, "beta": 118.59}, "sites": [["Pd", "4i", 0.1448, 0, 0.828], ["Pd", "4i", 0.4371, 0, 0.5969], ["Au", "2a", 0, 0, 0], ["Au", "4i", 0.2171, 0, 0.2907]]}}, "values": {"formation_energy_eV_per_atom": 0.004, "energy_above_hull_meV_per_atom": 99, "cohesive_energy_eV_per_atom": 3.81, "band_gap_eV": 0.0, "states_at_fermi_level_per_eV_per_atom": 0.77, "unenhanced_sommerfeld_coefficient_mJ_per_K2_per_mol_of_atoms": 1.81, "density_g_per_cm3": 14.72, "volume_Å3_per_atom": 16.39, "magnetic_order": "none", "formation_energy_with_spin_orbit_eV_per_atom": -0.006, "band_gap_with_spin_orbit_eV": 0.0, "states_at_fermi_level_with_spin_orbit_per_eV_per_atom": 0.77, "dimensions_of_bonding": 3, "is_polar": false, "nearest_neighbours_Å": {"Pd–Pd": 2.65, "Au–Au": 2.73}, "neighbours": {"Pd1": "8 Pd at 2.76 to 3.08 Å and 4 Au (2 at 2.78 and 2 at 2.79 Å)", "Pd2": "7 Pd at 2.65 to 2.91 Å and 5 Au (1 at 2.77, 2 at 2.79 and 2 at 2.96 Å) [anticuboctahedron]", "Au1": "4 Au (2 at 2.73 and 2 at 2.76 Å) and 6 Pd (2 at 2.78 and 4 at 2.79 Å)", "Au2": "5 Au (1 at 2.73, 2 at 2.76 and 2 at 2.87 Å) and 6 Pd at 2.77 to 2.96 Å"}, "lowest_mixture_of_other_formulas": [{"formula": "PdAu", "space_group": "I4_1/amd", "share_of_atoms": 0.714, "formation_energy_eV_per_atom": -0.111, "structure_is_from": "our own calculations"}, {"formula": "Pd3Au", "space_group": "Pm-3m", "share_of_atoms": 0.286, "formation_energy_eV_per_atom": -0.055, "structure_is_from": "the Materials Project"}], "energy_above_that_mixture_meV_per_atom": 99}, "notes_on_the_results": {"notes": ["Another structure of this formula, one from Alexandria in space group Immm, lies 87 meV per atom below the crystal. That structure has a formation energy of −0.083 eV per atom and 16.0 Å³ per atom, and is listed with 7 atoms in its primitive cell. On its own mesh of k-points, that structure's gap is zero in r²SCAN.", "No lower state came from starting with parallel or opposed spins."]}, "run_times": {"relaxation_and_ground_state": ["The learned potential PET-MAD, first guess at the structure, which DFT may not use (7 atoms): 12 s on 4 vCPUs (AMD EPYC).", "Our DFT code, r²SCAN single point, 10 runs (7 atoms): from 13 s (80 k-points, spin-polarised) to 43 s (320 k-points, spin-polarised, light settings) on 4 vCPUs (Intel Xeon), summing to 4.5 min.", "Our DFT code, r²SCAN single point, 2 runs (14 atoms, spin-polarised, light settings): 21 s (192 k-points) and 27 s (160 k-points) on 16 vCPUs (Intel Xeon).", "Our DFT code, r²SCAN relaxation (7 atoms, 320 k-points, 5 steps): 11 s on 16 vCPUs (Intel Xeon).", "Our DFT code, r²SCAN single point with band energies (7 atoms, 450 k-points, bands at 483 k-points): 16 s on 16 vCPUs (Intel Xeon).", "Our DFT code, r²SCAN single point with density of states (7 atoms, 225 k-points, 1,800-point k-mesh for the density of states): 10 s on 16 vCPUs (Intel Xeon).", "Our DFT code, r²SCAN+SOC single point with density of states (7 atoms, 225 k-points, 1,800-point k-mesh for the density of states): 77 s on 16 vCPUs (Intel Xeon).", "Together these used 62 vCPU-minutes."]}}